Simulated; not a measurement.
{"formula": "CaY2", "space_group": "P-3m1", "property": "optical response and colour of a metal", "method": {"name": "r²SCAN", "program": "dft", "known_error": "In our tests on 21 metals, its reflectance near 633 nm missed the measured one by 4 percentage points in the median, but by 19 to 28 in copper, TiN and AuAl₂, and in an earlier test by 38 in VN."}, "notes": ["The spectrum is that of independent particles, without local fields or spin–orbit coupling. The free electrons' damping isn't calculated, but taken as 0.1 eV. The transitions between bands are smeared by 0.1 eV, and their lifetimes, which would smooth peaks and dips, are left out.", "A reflectance is a flat surface's at normal incidence, and the colour is that of its mirror reflection in daylight. They and ε are means over polarisations. The film is free-standing and has that mean ε, and the sunlight is AM1.5G. The sphere is far smaller than the wavelength, and a value for a range is a mean over photon energy. The dip is the lowest clear local minimum from 390 to 750 nm, and its place is only rough.", "These are the figures of the magnetic order that is given, and can change much with that order. The plasma energy and colour can be far off if the moments are false.", "The lowest plasmon is taken as the first energy at which ε₁ rises through zero with an ε₂ under 2, or under 5 if that zero is sharp. The strongest peak of energy loss can lie far higher.", "The remaining notes are on the crystal's structure and ground state.", "r²SCAN can give a metal moments that are too large, or that the real one lacks, and can choose the wrong order."], "caution": "The crystal's structure or ground state is in some doubt; see the notes after the results.", "values": {"unscreened_plasma_energy_of_free_electrons_eV": 1.72, "least_unscreened_plasma_energy_over_polarisations_eV": 0.64, "polarisation_of_plasmon_and_onset": "across c", "lowest_plasmon_eV": 5.6, "interband_onset_eV": null, "reflectance_percent": {"450 nm": 51, "550 nm": 55, "633 nm": 55, "650 nm": 56}, "permittivity_at_633_nm": {"ε1": -4.6, "ε2": 14}, "dip_in_reflectance": {"wavelength_nm": 400, "reflectance_percent": 40}, "interband_ε2": {"0.5 eV": 60, "0.75 eV": 34, "1 eV": 29, "1.25 eV": 24, "1.5 eV": 22, "2 eV": 13, "3 eV": 5.9, "5 eV": 2.6}, "plasmonic_quality_−ε1/ε2_at_633_nm": 0.33, "colour_CIELAB": {"L*": 79, "a*": -2, "b*": 5, "C*": 5}, "sunlight_absorbed_by_an_opaque_piece_percent": 44, "daylight_through_a_10_nm_film_percent": 35, "width_of_hyperbolic_range_eV": 0.0, "absorption_of_a_small_sphere_in_water_um2_per_um3": {"400 to 700 nm": 30, "700 to 1350 nm": 6.4}, "mean_interband_ε2_from_800_to_2500_nm": 31}, "structure": {"cell": {"a": 3.684, "c": 9.226}, "sites": [["Ca", "1a", 0, 0, 0], ["Y", "2d", "1/3", "2/3", 0.3469]], "relaxed_in": "r²SCAN", "starting_structure": "a calculated one from the Alexandria database"}, "ground_state": {"method": "r²SCAN", "program": "dft", "energy_above_hull_meV_per_atom": 74, "magnetic_order": "antiferromagnetic"}, "notes_on_the_results": {"notes": ["The free electrons' plasma energy is 1.72 eV (2.1 across c and 0.6 along c). The plasmon is given for light polarised across c, where the crystal conducts best. That polarisation's ε₁ first rises through zero at 0.27 eV, but with an ε₂ of 73 that is too damped to count as a plasmon. The lowest zero that is sharp, or has little loss, is the plasmon at 5.60 eV. By axis, the lowest plasmons are: 5.60 eV (a zero at 0.27 eV is too damped) across c and none under 8 eV (a zero at 0.89 eV is too damped) along c.", "Up to 8 eV, the mean ε₂ of the transitions between bands has a local peak of 4.6 at 7.0 eV. For light polarised across c, the ε₂ of the transitions between bands is already over 1 at 0.3 eV, the lowest energy that is looked at, so no onset is given. A clear window, in which it stays under 1 just above the plasmon, is looked for only where the plasmon lies under 5 eV.", "At 633 nm, depending on the polarisation, it reflects 53% across c and 60% along c, a contrast of 6 points by the unrounded values.", "Between 0.5 and 5 eV, a small sphere of it in water absorbs with its most prominent peak at 4.17 eV, where its cross-section for each volume is 127 μm² per μm³ and ε is −2.2 + 2.9i. The sphere's plasmon needs ε₁ near −3.5 and a small ε₂.", "From 5.21 eV to 5.59 eV, ε₁ is negative for one polarisation and positive for another, and that is the widest of several such stretches. But to count as hyperbolic it has to be larger in size than ε₂ in both, and no such range is 0.05 eV wide. Within that stretch it comes nearest at 5.40 eV, where ε is −0.34 + 2.8i across c and 0.32 + 2.6i along c.", "The remaining notes are on the crystal's structure and ground state.", "Another structure of this formula, one built by analogy in space group C2/m, lies 21 meV per atom below the crystal."]}, "run_times": {"this_property": ["r²SCAN single point with independent-particle optics (6 atoms, 441 k-points, 121 bands, k·p interpolation between the k-points, spin-polarised): 1.8 min on 4 vCPUs (Intel Xeon)."]}}